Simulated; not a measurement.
{"formula": "RbAgThS3", "space_group": "Cmcm", "property": "band gap under pressure", "method": {"name": "r²SCAN+rVV10, from cells of slightly less and more volume with the shape and atoms relaxed, at 0 K", "program": "dft", "known_error": "In our tests of r²SCAN on nine mostly stiff crystals without moments, the gap's dE/d ln V was on average 1.0 eV from the measured one and its dE/dP 7 meV per GPa, though a soft crystal's error per GPa can be many times that."}, "notes": ["The slopes leave out spin–orbit coupling, which can change them.", "The remaining notes are on the crystal's structure and ground state.", "r²SCAN+rVV10 puts Cu's and Ag's filled d levels too high, so such a compound's gap is typically 0.6 to 1.1 eV too narrow, and can close."], "caution": "Some of these results are doubtful; see the notes after them.", "structure": {"cell": {"a": 4.197, "b": 14.301, "c": 10.709}, "sites": [["Rb", "4c", 0, 0.2583, 0.25], ["Ag", "4c", 0, 0.5424, 0.25], ["Th", "4a", 0, 0, 0], ["S", "4c", 0, 0.9378, 0.25], ["S", "8f", 0, 0.3737, 0.5452]], "relaxed_in": "r²SCAN+rVV10", "starting_structure": "a calculated one from the Open Quantum Materials Database"}, "values": {"gap_slope_with_pressure_meV_per_GPa": -23.6, "gap_slope_with_log_volume_eV": 0.74, "least_direct_gap_slope_with_log_volume_eV": 0.48, "hydrostatic_bulk_modulus_GPa": 31.4}, "ground_state": {"method": "r²SCAN+rVV10", "program": "dft", "energy_above_hull_meV_per_atom": 0, "band_gap_eV": 2.84, "band_gap_with_spin_orbit_eV": 2.83, "magnetic_order": "none"}, "notes_on_the_results": {"notes": ["With 2% less and more volume (steps of 0.02 in ln V), and the shape and atoms relaxed, the pressure changes by +0.66 and −0.59 GPa, which is a bulk modulus of 31.4 GPa. Each 1% of volume changes a by 0.16%, b by 0.69% and c by 0.15%.", "The r²SCAN+rVV10 gap changes by −16 meV when squeezed and by +14 meV when stretched, so dE/d ln V is 0.74 eV and dE/dP is −23.6 meV per GPa.", "The least direct gap changes by −10 meV when squeezed and by +9 meV when stretched, so its dE/d ln V is 0.48 eV and its dE/dP is −15.4 meV per GPa.", "A slope of under 1 eV in the volume is within the method's error, so even its sign is unsure."]}, "run_times": {"this_property": ["r²SCAN+rVV10 relaxation in a fixed cell, 6 runs (12 atoms, 144 k-points): from 10 s to 21 s (both of those: 4 steps) on 16 vCPUs, summing to 85 s.", "r²SCAN+rVV10 single point with band energies, 3 runs (12 atoms, 48 k-points, bands at 54 k-points): 10 to 13 s each on 16 vCPUs (Intel Xeon), summing to 35 s.", "Together these used 32 vCPU-minutes."]}}